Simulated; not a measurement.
{"formula": "La2Zn3In5", "space_group": "Ibam", "property": "relaxed structure and formation energy", "method": {"name": "r²SCAN", "program": "dft", "known_error": "On alloys and other crystals with few anions or none in our tests, it missed measured formation enthalpies by 0.05 eV per atom and volumes by 1.5% on average. Its competing phases and elements may have used any of our builds. Put on one zero, their energies agreed within 0.13 meV per atom in nine of ten, but about one magnetic run in fifty ended in another state."}, "notes": ["A learned potential took the relaxation's first steps, and DFT finished it. No distortion of lower symmetry was looked for, except any that an order of spins or orbitals brings, so the crystal may be unstable against one.", "The hull is built from a list of measured and predicted phases of these elements, in the same method. Most of those were relaxed by a learned potential and then loosely by DFT, which in a few left the potential's cell as it was.", "The states at the Fermi level are averaged over about 0.1 eV.", "A label such as Zn1 counts that element's sites, in the structure's order.", "The formation energy is relative to double hcp La, hcp Zn and tetragonal In.", "Our list of phases has no other structure of this formula, so none was compared."], "values": {"formation_energy_eV_per_atom": -0.48, "energy_above_hull_meV_per_atom": 27, "cohesive_energy_eV_per_atom": 2.91, "band_gap_eV": 0.0, "states_at_fermi_level_per_eV_per_atom": 0.27, "unenhanced_sommerfeld_coefficient_mJ_per_K2_per_mol_of_atoms": 0.64, "density_g_per_cm3": 7.31, "volume_Å3_per_atom": 23.81, "magnetic_order": "none", "dimensions_of_bonding": 3, "is_polar": false, "nearest_neighbours_Å": {"Zn–In": 2.57, "La–In": 3.36}, "neighbours": {"La": "10 In at 3.36 to 3.68 Å and 6 Zn at 3.46 to 3.68 Å", "Zn1": "6 In (4 at 2.72 and 2 at 3.27 Å), 2 Zn at 3.21 Å and 4 La at 3.68 Å [distorted cuboctahedron]", "Zn2": "5 In (1 at 2.57, 2 at 2.74 and 2 at 2.76 Å) and 4 La (1 at 3.46, 2 at 3.47 and 1 at 3.49 Å)", "In1": "4 Zn at 2.76 Å, 4 In (2 at 3.17 and 2 at 3.21 Å) and 4 La at 3.68 Å [distorted cuboctahedron]", "In2": "3 Zn (2 at 2.74 and 1 at 3.27 Å), 5 In (2 at 2.91, 1 at 3.17 and 2 at 3.21 Å) and 4 La (2 at 3.63 and 2 at 3.68 Å) [distorted cuboctahedron]", "In3": "3 Zn (1 at 2.57 and 2 at 2.72 Å), 2 In at 2.91 Å and 4 La (1 at 3.36, 2 at 3.46 and 1 at 3.56 Å)"}, "lowest_mixture_of_other_formulas": [{"formula": "LaZn2In2", "space_group": "I4/mmm", "share_of_atoms": 0.75, "formation_energy_eV_per_atom": -0.514, "structure_is_by_analogy": true}, {"formula": "LaIn3", "space_group": "P6_3/mmc", "share_of_atoms": 0.133, "formation_energy_eV_per_atom": -0.598, "structure_is_by_analogy": true}, {"formula": "LaIn6", "space_group": "P4/nbm", "share_of_atoms": 0.117, "formation_energy_eV_per_atom": -0.353, "structure_is_by_analogy": true}], "energy_above_that_mixture_meV_per_atom": 27}, "structure": {"cell": {"a": 11.508, "b": 12.88, "c": 6.426}, "sites": [["La", "8j", 0.2497, 0.3727, 0], ["Zn", "4a", 0, 0, 0.25], ["Zn", "8j", 0.1364, 0.6241, 0], ["In", "4b", 0.5, 0, 0.25], ["In", "8g", 0, 0.254, 0.25], ["In", "8j", 0.1409, 0.1144, 0]], "relaxed_in": "r²SCAN", "before_relaxation": {"source": "a calculated one from the Alexandria database", "space_group": "Ibam", "cell": {"a": 11.592, "b": 12.976, "c": 6.465}, "sites": [["La", "8j", 0.2491, 0.3724, 0], ["Zn", "4a", 0, 0, 0.25], ["Zn", "8j", 0.136, 0.6246, 0], ["In", "4b", 0.5, 0, 0.25], ["In", "8g", 0, 0.2529, 0.25], ["In", "8j", 0.1418, 0.1135, 0]]}}, "notes_on_the_results": {"notes": ["No lower state came from starting with parallel or opposed spins.", "Its electrons could fill whole bands, but these overlap the next by at least 0.90 eV."]}, "run_times": {"relaxation_and_ground_state": ["The learned potential PET-MAD, first guess at the structure, which DFT may not use (20 atoms): 9 s on 4 vCPUs (AMD EPYC).", "r²SCAN single point, 3 runs (20 atoms): from 10 s (81 k-points, light settings) to 28 s (24 k-points, spin-polarised) on 4 vCPUs, summing to 49 s.", "r²SCAN single point, 9 runs: from 8 s (20 atoms, 81 k-points, spin-polarised, light settings) to 39 s (40 atoms, 40 k-points, spin-polarised, light settings) on 16 vCPUs, summing to 3.7 min.", "r²SCAN relaxation, 2 runs (20 atoms): 14 s (96 k-points, 6 steps) and 51 s (256 k-points, 4 steps) on 16 vCPUs.", "r²SCAN single point with band energies (20 atoms, 96 k-points, bands at 108 k-points): 41 s on 16 vCPUs (Intel Xeon).", "Together these used 91 vCPU-minutes."]}}